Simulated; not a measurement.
{"formula": "K3B6O10Cl", "space_group": "R3m", "property": "the gap in a hybrid whose exact exchange follows the crystal's screening at every distance", "method": {"name": "a range-separated dielectric-dependent hybrid, starting from the crystal as relaxed in r²SCAN", "program": "dft", "run_in": "DD-RSH-CAM", "in_general": "DD-RSH-CAM (Chen et al., 2018, Phys. Rev. Materials 2, 073803) has full exact exchange at short range, and at long range a share 1/ε∞, by r²SCAN. Elements beyond Ni bring spin–orbit coupling, except beside some lanthanides. Zero-point motion is omitted. On 37 semiconductors without O or Cu, at measured cells, its mean error was 0.16 eV, and plain HSE06's 0.22. Many oxides' gaps are 0.5 to 1 eV too wide. The DFT code gives the permittivity, the screening and the levels. Our own scripts fit the range, and find the band edges, taking levels between the k-mesh's points from a like hybrid of shorter range."}, "notes": ["The DFT code calculated the crystal as relaxed in r²SCAN, with no atom moved, and made its orbitals self-consistent in the dielectric-dependent hybrid DD-RSH-CAM. Here its share of exact exchange falls from 100% at short range to 41.5% at long range, and the rest is PBE's. The share is half way down when two electrons are 0.34 Å apart."], "structure": {"cell": {"a": 10.073, "c": 8.86}, "sites": [["K", "9b", 0.1538, 0.8462, 0], ["B", "9b", 0.1506, 0.8494, 0.5538], ["B", "9b", 0.246, 0.754, 0.3354], ["O", "3a", 0, 0, 0.6601], ["O", "9b", 0.2228, 0.7772, 0.4925], ["O", "18c", 0.0994, 0.4319, 0.257], ["Cl", "3a", 0, 0, 0.2098]], "relaxed_in": "r²SCAN", "starting_structure": "a measured one from the Crystallography Open Database"}, "values": {"band_gap_by_DD-RSH-CAM_in_eV": 9.35, "excess_of_the_least_direct_gap_over_the_band_gap_by_DD-RSH-CAM_in_eV": 0, "electronic_permittivity_by_r²SCAN": 2.41, "inverse_range_of_the_screening_in_Å⁻¹": 1.41}, "notes_on_the_results": {"notes": ["The share at long range is the inverse of the electronic permittivity, which by perturbation theory in r²SCAN is 2.41, the mean of the principal values 2.31, 2.46 and 2.46.", "The inverse range, μ = 1.41 Å⁻¹, is fitted to the screening, as calculated at 1090 wavevectors in the random-phase approximation on r²SCAN's bands.", "Band gap in DD-RSH-CAM, without spin–orbit coupling: 9.35 eV, direct, at Γ."]}, "run_times": {"this_calculation": ["r²SCAN DFPT permittivity and Born charges with their ground state (20 atoms, 54 k-points, 54-point k-mesh for the density and further k-points of its own for the field's response): 10 s on 16 vCPUs (AMD EPYC).", "RPA@r²SCAN dielectric matrix at one q-point with its ground state (20 atoms, 4 k-points, 1,083 empty bands, 150 eV screening cutoff): 46 s on 16 vCPUs (Intel Xeon).", "DD-RSH-CAM single point (20 atoms, 3×3×3 k-mesh): 66 s on 16 vCPUs (Intel Xeon).", "DD-RSH-CAM's screened stand-in single point with band energies (20 atoms, 3×3×3 k-mesh, bands at 3 k-points): 39 s on 16 vCPUs (AMD EPYC).", "Together these used 43 vCPU-minutes."]}}